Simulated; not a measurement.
{"material": "amorphous SiO₂/largely crystalline HfO₂ with an oxide layer of 75% Dy and 25% Ta", "family": "dipole layers between amorphous silica and largely crystalline hafnia", "design": {"dopant": "Dy", "codopant": "Ta", "share": 25}, "added_cations_1e14_per_cm2": {"Dy": 5.44, "Ta": 1.81}, "method": "Learned potentials made this structure. NEP89 quenched the two films, and PET-MAD relaxed them, and then, with every mass set to 25 u, melted the middle of the stack at 5000 K, held it at 3200 K for 4.5 ps, cooled it to 1400 K in 9 ps and then to 100 K, and relaxed it. r²SCAN in our DFT code at 500 eV (PAW, Γ point, dipole correction) then relaxed it for up to 12 steps, towards 0.12 eV/Å. Atoms tagged 0 stayed where the potentials put them, and those tagged 2 moved as one body. The undoped stacks' and crystalline oxides' values were calculated beforehand in our DFT code, with the same PAW files. A threshold shift is the vacuum step of a blank, which is the same stack with a layer of HfO₂, less this stack's. The learned potential is poor for open 4f shells, so it melted Y in place of Dy, and only the DFT relaxation tells the two apart. There Dy is trivalent, with its 4f electrons held in the core, so their levels are left out of the gap.", "check_against_measurements": "This method missed its check: for six elements, differences between mean shifts were 0.32 V off, where 0.25 was allowed and predicting no change gives 0.44. That supports a large change's direction, and not its size. The other quantities are unchecked. Measured with Dy alone, in other stacks: about −0.25 V from a 1 nm cap, of which an unknown share reached the interface (Van Elshocht et al., Journal of Vacuum Science and Technology B 27, 209, 2009).", "limits": "There is no silicon channel, gate metal or fixed charge, and the layer was put at the interface by hand. The potentials have no explicit long-range electrostatics. PET-MAD's energies favour large dipoles more than r²SCAN's do, so it probably exaggerates differences between layers. The slab's free faces can set its gap. The melt's height is fixed by an assumed volume for each oxide, which the added thickness mostly repeats.", "note": "This is one small glass. Its step scatters from glass to glass by 0.6 to 1.2 V, depending on the layer, so only the mean of many is a prediction. A state's shares are as our DFT code divides it among the atoms, and another division would give other shares.", "caution": "Some of these results are doubtful; see the notes after them.", "zero_of_the_shifts": "The blank only adds HfO₂ to HfO₂, which should shift nothing, yet its vacuum step lies 0.26 ± 0.05 V from that of the stack with no layer, for an unknown cause. So the zero of these shifts is unsure by about that much, and those from the blank were mostly more negative than the measured ones.", "threshold_shift_of_all_cells_V": {"mean": -0.302, "standard_error": 0.072, "cells": 127, "mean_from_the_stack_with_no_layer": -0.039}, "r2SCAN": {"vacuum_step_hafnia_less_silica_eV": -1.348, "slab_gap_eV": 4.169, "highest_filled_state_shares": {"O": 0.95, "Si": 0.03, "Hf": 0.0, "Dy": 0.01, "Ta": 0.0}, "lowest_empty_state_shares": {"O": 0.4, "Si": 0.01, "Hf": 0.12, "Dy": 0.02, "Ta": 0.45}, "threshold_shift_V": -0.474, "largest_force_left_eV_per_angstrom": 0.09, "dopants": {"Dy": {"effective_coordination_number": 5.26, "oxygen_bond_angstrom": 2.256, "share_of_its_oxygens_on_Si": 0.38, "share_of_its_oxygens_on_Hf": 0.58}, "Ta": {"effective_coordination_number": 5.22, "oxygen_bond_angstrom": 1.95, "share_of_its_oxygens_on_Si": 0.18, "share_of_its_oxygens_on_Hf": 0.55}}, "Si_O_Si_bridges": 42, "oxygens_on_one_Si": 12, "O_O_bonds": 0}, "structure_from_the_learned_potentials": {"cell_angstrom": [10.5, 10.5, 29.0], "elements": "O O Si O O O O O O Si Si Si Si O O Si O Si O O O Si Si O O Si O O Si O O O O Si O Si Si O O Si O O O O O O O O Si O O O Si O O O O Si Si Si Si O Si Si O O O O O Si O O Hf O O Hf O Hf Hf O O O Hf Hf O O Hf O Hf O Hf O O O Hf O Hf O O O O O Hf O O O O O O O O O O O O O O O O Hf O O Hf Hf O O O Hf O O Hf Hf O O O Hf O O Hf Hf O Hf Hf Hf O O Dy O O O Dy O Dy O Ta Dy O Dy O Dy O O O Ta O O", "tags": "1100100101001000111011101110101010011110011010010110010101100001001110102121212121212111222222121111122122221112111121111112112222112222122121221111111111111111111111", "positions_angstrom": [[8.192, 2.281, 11.998], [4.204, 8.71, 9.764], [0.344, 5.976, 6.132], [9.718, 9.804, 5.32], [4.248, 2.909, 10.406], [4.152, 6.838, 7.818], [7.251, 0.693, 5.204], [9.542, 9.347, 15.328], [0.529, 8.757, 7.439], [9.362, 8.629, 11.262], [0.458, 9.596, 8.811], [3.5, 6.407, 6.391], [5.837, 6.356, 11.572], [6.832, 5.11, 6.682], [0.654, 3.058, 7.863], [5.507, 4.121, 6.55], [6.773, 10.232, 9.697], [3.046, 9.073, 13.68], [7.894, 5.749, 9.036], [6.113, 8.684, 7.824], [1.593, 2.437, 10.26], [5.397, 3.808, 9.695], [8.493, 5.784, 10.559], [4.323, 5.068, 5.935], [9.426, 7.061, 10.82], [3.012, 9.413, 10.59], [3.613, 5.336, 15.941], [5.189, 3.599, 8.058], [0.466, 2.09, 9.152], [5.562, 2.706, 5.678], [7.377, 5.774, 11.745], [8.28, 10.356, 7.408], [10.057, 8.708, 12.755], [6.818, 10.139, 8.091], [4.544, 0.043, 5.288], [3.009, 2.056, 11.005], [8.407, 2.978, 10.566], [5.758, 10.471, 12.142], [9.756, 9.403, 9.892], [5.759, 1.071, 5.841], [3.595, 9.379, 7.439], [6.06, 7.885, 11.039], [6.916, 3.227, 9.971], [9.48, 6.137, 7.061], [2.931, 2.253, 12.627], [8.721, 3.647, 7.412], [3.735, 7.748, 5.429], [1.683, 9.083, 9.755], [0.486, 8.895, 5.805], [9.442, 2.083, 9.713], [9.256, 4.374, 10.746], [1.92, 6.02, 6.609], [4.563, 8.34, 8.243], [8.956, 3.569, 14.196], [1.916, 9.595, 5.36], [5.252, 5.307, 10.402], [0.292, 7.362, 5.235], [6.506, 9.483, 11.138], [9.065, 2.208, 13.354], [8.717, 0.44, 5.936], [3.476, 9.358, 5.81], [0.119, 4.393, 5.653], [10.071, 3.192, 6.647], [9.305, 8.204, 14.134], [9.642, 1.796, 5.935], [0.574, 0.648, 8.435], [2.984, 8.782, 12.088], [3.244, 0.497, 10.67], [8.155, 1.077, 14.186], [8.234, 5.179, 7.549], [7.99, 9.282, 11.737], [5.866, 0.78, 7.438], [6.733, 5.772, 22.269], [1.499, 5.347, 18.2], [4.984, 6.885, 21.978], [6.731, 6.766, 18.406], [6.732, 4.399, 23.741], [5.003, 4.029, 19.707], [1.486, 3.108, 23.369], [5.152, 5.232, 18.126], [3.235, 4.399, 23.74], [6.793, 0.287, 20.032], [8.485, 8.358, 23.365], [3.216, 1.459, 17.831], [1.487, 9.614, 21.782], [1.899, 10.348, 17.895], [8.466, 4.174, 19.716], [10.081, 3.256, 18.983], [3.233, 5.772, 22.266], [3.234, 9.649, 23.741], [10.234, 0.525, 22.265], [10.234, 4.402, 23.742], [3.235, 1.958, 23.796], [6.735, 7.208, 23.794], [1.487, 9.577, 19.708], [1.486, 4.363, 21.785], [10.165, 6.532, 18.255], [1.642, 2.723, 17.871], [10.054, 5.149, 16.478], [6.461, 5.439, 15.79], [2.52, 7.862, 14.655], [8.483, 4.363, 21.786], [8.485, 3.108, 23.368], [10.157, 5.544, 20.122], [10.234, 1.96, 23.793], [3.234, 7.208, 23.791], [4.984, 1.637, 21.978], [10.234, 7.211, 23.793], [5.297, 7.655, 17.259], [8.276, 5.368, 18.173], [1.148, 7.496, 17.018], [8.483, 9.613, 21.781], [3.243, 8.293, 19.469], [10.234, 0.141, 20.151], [4.938, 0.24, 18.184], [3.218, 0.258, 20.193], [8.484, 6.888, 21.977], [3.305, 5.391, 20.101], [6.679, 5.514, 20.177], [6.681, 1.297, 18.2], [10.492, 8.202, 19.492], [6.832, 2.934, 19.471], [10.454, 3.122, 16.835], [6.734, 0.522, 22.268], [0.051, 1.187, 15.954], [3.369, 2.869, 19.58], [10.234, 9.651, 23.734], [1.486, 8.358, 23.365], [4.984, 9.61, 21.784], [1.486, 1.64, 21.978], [8.617, 9.329, 19.588], [1.59, 3.979, 19.594], [4.985, 4.361, 21.783], [6.735, 1.958, 23.794], [6.735, 9.649, 23.74], [4.985, 8.356, 23.367], [5.088, 2.744, 17.532], [8.484, 1.639, 21.977], [3.234, 0.523, 22.269], [1.801, 1.902, 14.237], [1.484, 6.888, 21.976], [4.891, 9.451, 19.713], [10.233, 5.774, 22.269], [4.985, 3.107, 23.367], [7.754, 7.681, 14.332], [8.435, 2.336, 16.884], [8.476, 5.443, 14.898], [5.298, 3.024, 14.754], [3.069, 1.412, 15.867], [6.693, 0.485, 16.131], [5.71, 0.878, 14.084], [5.152, 6.39, 13.026], [1.24, 9.492, 15.995], [10.152, 6.846, 14.46], [5.087, 4.18, 16.15], [3.336, 6.609, 18.118], [8.494, 7.82, 18.077], [1.444, 5.903, 15.384], [4.546, 9.4, 14.284], [5.507, 7.451, 14.884], [1.264, 3.597, 15.223], [0.088, 1.759, 13.192], [2.018, 10.291, 14.056], [8.626, 0.584, 16.029], [6.603, 8.267, 19.745], [8.404, 0.01, 17.958]]}, "structure_after_r2SCAN": {"cell_angstrom": [10.5, 10.5, 29.0], "elements": "O O Si O O O O O O Si Si Si Si O O Si O Si O O O Si Si O O Si O O Si O O O O Si O Si Si O O Si O O O O O O O O Si O O O Si O O O O Si Si Si Si O Si Si O O O O O Si O O Hf O O Hf O Hf Hf O O O Hf Hf O O Hf O Hf O Hf O O O Hf O Hf O O O O O Hf O O O O O O O O O O O O O O O O Hf O O Hf Hf O O O Hf O O Hf Hf O O O Hf O O Hf Hf O Hf Hf Hf O O Dy O O O Dy O Dy O Ta Dy O Dy O Dy O O O Ta O O", "tags": "1100100101001000111011101110101010011110011010010110010101100001001110102121212121212111222222121111122122221112111121111112112222112222122121221111111111111111111111", "positions_angstrom": [[8.244, 2.358, 12.012], [4.26, 8.677, 9.76], [0.344, 5.976, 6.132], [9.718, 9.804, 5.32], [4.327, 2.758, 10.345], [4.152, 6.838, 7.818], [7.251, 0.693, 5.204], [9.585, 8.787, 15.174], [0.529, 8.757, 7.439], [9.347, 8.573, 11.172], [0.458, 9.596, 8.811], [3.5, 6.407, 6.391], [5.89, 6.23, 11.524], [6.832, 5.11, 6.682], [0.654, 3.058, 7.863], [5.507, 4.121, 6.55], [6.782, 10.196, 9.698], [3.096, 8.66, 13.524], [7.836, 5.721, 9.017], [6.113, 8.684, 7.824], [1.66, 2.429, 10.214], [5.441, 3.719, 9.673], [8.51, 5.732, 10.493], [4.323, 5.068, 5.935], [9.414, 7.029, 10.668], [2.999, 9.301, 10.523], [3.726, 4.854, 15.586], [5.189, 3.599, 8.058], [0.497, 2.085, 9.145], [5.562, 2.706, 5.678], [7.435, 5.638, 11.716], [8.28, 10.356, 7.408], [10.092, 8.515, 12.631], [6.818, 10.139, 8.091], [4.544, 0.043, 5.288], [3.063, 1.942, 10.909], [8.453, 2.953, 10.536], [5.64, 10.255, 12.081], [9.742, 9.425, 9.866], [5.759, 1.071, 5.841], [3.595, 9.379, 7.439], [6.124, 7.733, 10.942], [6.968, 3.165, 9.928], [9.48, 6.137, 7.061], [3.043, 2.05, 12.532], [8.721, 3.647, 7.412], [3.735, 7.748, 5.429], [1.666, 8.978, 9.707], [0.486, 8.895, 5.805], [9.483, 2.032, 9.724], [9.321, 4.349, 10.643], [1.92, 6.02, 6.609], [4.563, 8.34, 8.243], [9.246, 2.985, 14.345], [1.916, 9.595, 5.36], [5.273, 5.192, 10.391], [0.292, 7.362, 5.235], [6.49, 9.354, 11.084], [9.213, 1.833, 13.197], [8.717, 0.44, 5.936], [3.476, 9.358, 5.81], [0.119, 4.393, 5.653], [10.071, 3.192, 6.647], [9.345, 7.77, 13.886], [9.642, 1.796, 5.935], [0.574, 0.648, 8.435], [3.01, 8.523, 11.933], [3.193, 0.381, 10.575], [8.358, 0.585, 13.845], [8.234, 5.179, 7.549], [7.976, 9.183, 11.702], [5.866, 0.78, 7.438], [6.853, 5.02, 21.812], [1.548, 4.615, 17.76], [5.104, 6.134, 21.522], [6.856, 6.1, 18.061], [6.852, 3.647, 23.285], [5.117, 3.356, 19.261], [1.606, 2.356, 22.913], [5.22, 4.697, 17.773], [3.355, 3.647, 23.283], [6.9, -0.422, 19.593], [8.605, 7.607, 22.908], [3.384, 0.918, 17.35], [1.607, 8.862, 21.326], [2.112, 9.767, 17.407], [8.582, 3.453, 19.281], [10.216, 2.575, 18.573], [3.353, 5.02, 21.81], [3.354, 8.897, 23.284], [10.354, -0.226, 21.808], [10.354, 3.65, 23.285], [3.355, 1.206, 23.339], [6.855, 6.456, 23.337], [1.638, 8.978, 19.258], [1.606, 3.611, 21.329], [10.266, 5.88, 17.877], [1.732, 2.05, 17.386], [10.124, 4.727, 16.052], [6.597, 5.226, 15.698], [2.507, 7.399, 14.361], [8.603, 3.612, 21.33], [8.605, 2.356, 22.912], [10.248, 4.862, 19.691], [10.354, 1.208, 23.337], [3.354, 6.456, 23.335], [5.104, 0.885, 21.522], [10.354, 6.459, 23.336], [5.288, 7.295, 17.281], [8.388, 4.661, 17.765], [1.326, 6.83, 16.683], [8.603, 8.861, 21.324], [3.26, 7.619, 19.136], [10.353, -0.514, 19.701], [5.044, -0.335, 17.759], [3.362, -0.442, 19.743], [8.604, 6.136, 21.521], [3.383, 4.667, 19.658], [6.804, 4.807, 19.738], [6.81, 0.659, 17.839], [10.618, 7.585, 19.001], [6.922, 2.248, 19.136], [10.484, 2.644, 16.415], [6.854, -0.229, 21.812], [0.134, 0.715, 15.548], [3.499, 2.171, 19.105], [10.354, 8.9, 23.278], [1.606, 7.606, 22.909], [5.104, 8.858, 21.328], [1.606, 0.888, 21.522], [8.727, 8.655, 19.15], [1.701, 3.248, 19.142], [5.105, 3.609, 21.327], [6.855, 1.206, 23.338], [6.855, 8.897, 23.284], [5.105, 7.604, 22.911], [5.252, 2.267, 17.136], [8.604, 0.887, 21.521], [3.354, -0.229, 21.813], [1.849, 1.449, 13.985], [1.604, 6.136, 21.52], [5.02, 8.691, 19.152], [10.353, 5.022, 21.813], [5.105, 2.355, 22.91], [7.799, 7.296, 14.081], [8.493, 1.736, 16.664], [8.502, 4.976, 14.559], [5.794, 2.842, 14.411], [3.519, 1.112, 15.348], [6.774, -0.049, 15.73], [5.475, 0.627, 14.031], [5.206, 6.24, 12.971], [1.232, 8.82, 15.712], [10.169, 6.374, 14.048], [5.257, 3.814, 15.855], [3.332, 5.976, 17.785], [8.586, 7.138, 17.638], [1.526, 5.388, 14.966], [4.544, 8.994, 14.194], [5.695, 7.229, 14.8], [1.404, 3.131, 14.944], [0.206, 1.424, 12.794], [2.066, 9.864, 13.944], [8.724, 0.078, 15.661], [6.807, 7.573, 19.423], [8.465, -0.654, 17.542]]}, "notes_on_the_results": {"known_limit": "Where our DFT code holds a lanthanide's 4f shell in the core, it uses pslibrary's PAW files with an added f projector. That projector was set by agreement with VASP, so a repeat in VASP isn't wholly independent. "}, "run_times": ["melt and quench of 2 cells with the learned potential PET-MAD, 64 runs (166 atoms): 2,088 to 6,981 s each on 4 vCPUs (AMD EPYC, Intel Xeon).", "r²SCAN relaxation in our DFT code, 127 runs (166 atoms): 126 to 1,321 s each on 16 vCPUs (AMD EPYC, Intel Xeon).", "HSE06 single point in our DFT code, 4 runs (166 atoms): 553 to 970 s each on 16 vCPUs (AMD EPYC, Intel Xeon)."]}